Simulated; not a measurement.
{"formula": "Na3La2(BO3)3", "space_group": "Amm2", "property": "surface energy and band edges", "of": {"face": "(1 0 2)", "terminations": ["half a plane of Na, with 2 O at 0.27 Å beneath it as cut", "half a plane of Na, with B at 0.61 Å beneath it as cut"]}, "method": {"name": "r²SCAN on a slab", "program": "dft"}, "notes": ["The cut leaves half of one plane on each side, and a face that ends in a whole plane can have very different values.", "The cut breaks 12.6 Na–O (2.35 to 2.84 Å), 11.2 La–O (2.53 to 2.70 Å) and 1.4 B–O (1.39 Å) bonds per nm², for the two new faces together.", "The slab's two sides differ, so its energy and stress are their means, and any pair of numbers is in the order of the terminations.", "The slab is bare and stoichiometric. A learned potential (PET-OMat) chose its cut.", "The remaining notes are on the crystal's structure and ground state.", "The gap in r²SCAN is typically 20 to 30% too narrow, by our tests."], "caution": "Some of these results are doubtful; see the notes after them.", "values": {"mean_surface_energy_J_per_m2": null, "ionisation_energy_eV": null, "electron_affinity_eV": null}, "structure": {"cell": {"a": 5.145, "b": 11.321, "c": 7.293}, "sites": [["Na", "2a", 0, 0, 0], ["Na", "2a", 0, 0, 0.4152], ["Na", "2b", 0.5, 0, 0.664], ["La", "4e", 0.5, 0.2128, 0.2892], ["B", "2b", 0.5, 0, 0.0614], ["B", "4d", 0, 0.215, 0.6118], ["O", "2b", 0.5, 0, 0.252], ["O", "4d", 0, 0.1744, 0.1923], ["O", "4e", 0.5, 0.1048, 0.9691], ["O", "8f", 0.233, 0.1586, 0.5774]], "relaxed_in": "r²SCAN", "starting_structure": "a calculated one from the Materials Project", "slab": {"atoms": 102, "thickness_A": 17.9, "surface_cell": {"a": 8.47, "b": 8.47, "gamma": 83.8}}}, "ground_state": {"method": "r²SCAN", "program": "dft", "energy_above_hull_meV_per_atom": 0, "magnetic_order": "none"}, "notes_on_the_results": {"notes": ["As cut, the slab has an electric field inside, from a polar cut or from charge that passes between its sides, and it wasn't relaxed. Another termination of this face needn't have one. Such a field tilts a slab's levels, and makes its energy depend on its thickness. So its figures are unreliable, and none is given as a value."], "on_the_method": {"known_error": "None applies, since it gives no value."}}, "run_times": {"this_property": ["The learned potential PET-OMat, first guess at the structure, which DFT may not use (17 atoms): 13 s on 4 vCPUs (AMD EPYC).", "The learned potential PET-OMat, screening and relaxations of candidate slabs, 5 runs (at most 128 atoms): from 2.4 min (1 face) to 13 min (12 faces) on 16 vCPUs (AMD EPYC), summing to 29 min.", "r²SCAN single point, 15 runs: from 15 s (51 atoms, 12 k-points, cell with vacuum) to 5.4 min (85 atoms, 63 k-points, cell with vacuum) on 16 vCPUs, summing to 30 min.", "r²SCAN single point, 7 runs: from 14 s (17 atoms, 48 k-points) to 30 s (34 atoms, 6 k-points, cell with vacuum) on 4 vCPUs, summing to 2.4 min.", "r²SCAN relaxation in a fixed cell, 2 runs (12 k-points, cell with vacuum): 18 s (34 atoms, 6 steps) and 36 s (51 atoms, 7 steps) on 16 vCPUs (AMD EPYC).", "r²SCAN single point with band energies (51 atoms, 12 k-points, bands at 22 k-points, cell with vacuum): 38 s on 16 vCPUs (AMD EPYC).", "r²SCAN single point with band energies (17 atoms, 36 k-points, bands at 1 k-point): 9 s on 4 vCPUs (AMD EPYC).", "HSE06 single point with band energies (17 atoms, 36 k-points, bands at 1 k-point): 14 s on 16 vCPUs (AMD EPYC).", "HSE06 single point (34 atoms, 6 k-points, cell with vacuum): 38 s on 16 vCPUs (AMD EPYC).", "Together these used 17 vCPU-hours.", "These runs were for 7 cuts of its faces together."]}}